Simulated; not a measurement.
{"series": "A surface atom hands back one end group and leaves with two (the surface: Si(100)-(2×1), with one H on each dimer atom; the site: 1; the atom's end groups: X₃; the atom's bonds to the solid: 1; the earlier steps: 2 × HX; the group that moves: X)", "what_changes": "the halogen X", "about": "These values are gathered from the members' own records, and the series may have further members that aren't given here. A pair of members is compared in the methods that have both. The methods disagree on it if two put it in opposite orders, each by more than any stated margin, and it's otherwise too close to tell if one is within that margin. Signs are counted likewise. A percentage is null where the mean size is within the margin. Agreement between methods doesn't show that they're right.", "quantities": [{"quantity": "the barrier from the lowest earlier minimum on the surface to the saddle, in eV", "methods_and_checks": ["Plane-wave PAW DFT on slabs in the DFT code, with no zero-point terms. A learned potential proposed the structures, r²SCAN+rVV10 converged them, and any other method is a single point on those. Against seven measured activation energies of eliminations from silanes, halodisilanes and germanes in the gas, r²SCAN+rVV10 with zero-point terms was off by 0.18 eV on average (8%), and missed our mark on the changes between like reactions (0.28 eV off, or about 100% of their mean size). On those molecules ωB97M-V (7%) and CCSD(T) (5%) met our marks. Taking SiF₂, SiCl₂, GeCl₂ or GeBr₂ out of a whole dimer on a perfect (100) terrace needed about twice the energy that their measured desorption temperatures imply (2.1 eV or 93% more, for an assumed prefactor of 10¹⁴ per second), which missed our mark, so a real face probably loses them by another route. RPBE has no dispersion term, so can put a state that dispersion binds, as it does a large adsorbed molecule, far too high. The methods' agreement is therefore also counted without it. A value “on a cluster” is a hybrid's on the slab, corrected to the named method on a cluster that is cut from it, and so isn't independent of that hybrid's."], "members": [{"member": "F", "note": "Its own record lists a doubt. Earlier steps left its group in a pit, and the value includes the relief of any strain there.", "r²SCAN+rVV10": 2.21, "CCSD(T) on a cluster": 2.34, "HSE06-D3(BJ)": 2.24, "rev-vdW-DF2": 1.91, "RPBE": 1.93, "ωB97M-V": 2.11}, {"member": "Cl", "note": "Its own record lists a doubt. Earlier steps left its group in a pit, and the value includes the relief of any strain there.", "r²SCAN+rVV10": 1.7, "CCSD(T) on a cluster": 1.8, "HSE06-D3(BJ)": 1.65, "rev-vdW-DF2": 1.43, "RPBE": 1.49, "ωB97M-V": 1.62}], "agreement": {"margin": 0.03, "all methods but CCSD(T) on a cluster and RPBE": {"on_each_member's_sign": {"agree": 2, "disagree": 0}, "on_each_pair's_order": {"agree": 1, "disagree": 0}}, "all methods": {"on_each_member's_sign": {"agree": 2, "disagree": 0}, "on_each_pair's_order": {"agree": 1, "disagree": 0}}, "HSE06-D3(BJ) against r²SCAN+rVV10": {"on_each_member's_sign": {"agree": 2, "disagree": 0}, "on_each_pair's_order": {"agree": 1, "disagree": 0}, "mean_difference": -0.01, "mean_absolute_difference_as_percent_of_the_mean_size": 2.0, "mean_absolute_difference_in_changes_between_members_as_percent_of_their_mean_size": 15.7}, "rev-vdW-DF2 against r²SCAN+rVV10": {"on_each_member's_sign": {"agree": 2, "disagree": 0}, "on_each_pair's_order": {"agree": 1, "disagree": 0}, "mean_difference": -0.285, "mean_absolute_difference_as_percent_of_the_mean_size": 14.6, "mean_absolute_difference_in_changes_between_members_as_percent_of_their_mean_size": 5.9}, "ωB97M-V against r²SCAN+rVV10": {"on_each_member's_sign": {"agree": 2, "disagree": 0}, "on_each_pair's_order": {"agree": 1, "disagree": 0}, "mean_difference": -0.09, "mean_absolute_difference_as_percent_of_the_mean_size": 4.6, "mean_absolute_difference_in_changes_between_members_as_percent_of_their_mean_size": 3.9}, "CCSD(T) on a cluster against r²SCAN+rVV10": {"on_each_member's_sign": {"agree": 2, "disagree": 0}, "on_each_pair's_order": {"agree": 1, "disagree": 0}, "mean_difference": 0.115, "mean_absolute_difference_as_percent_of_the_mean_size": 5.9, "mean_absolute_difference_in_changes_between_members_as_percent_of_their_mean_size": 5.9}, "RPBE against r²SCAN+rVV10": {"on_each_member's_sign": {"agree": 2, "disagree": 0}, "on_each_pair's_order": {"agree": 1, "disagree": 0}, "mean_difference": -0.245, "mean_absolute_difference_as_percent_of_the_mean_size": 12.5, "mean_absolute_difference_in_changes_between_members_as_percent_of_their_mean_size": 13.7}}}, {"quantity": "the largest rise on the whole way from the reactants to the products, any desorption included, in eV", "methods_and_checks": ["Plane-wave PAW DFT on slabs in the DFT code, with no zero-point terms. A learned potential proposed the structures, r²SCAN+rVV10 converged them, and any other method is a single point on those. Against seven measured activation energies of eliminations from silanes, halodisilanes and germanes in the gas, r²SCAN+rVV10 with zero-point terms was off by 0.18 eV on average (8%), and missed our mark on the changes between like reactions (0.28 eV off, or about 100% of their mean size). On those molecules ωB97M-V (7%) and CCSD(T) (5%) met our marks. Taking SiF₂, SiCl₂, GeCl₂ or GeBr₂ out of a whole dimer on a perfect (100) terrace needed about twice the energy that their measured desorption temperatures imply (2.1 eV or 93% more, for an assumed prefactor of 10¹⁴ per second), which missed our mark, so a real face probably loses them by another route. RPBE has no dispersion term, so can put a state that dispersion binds, as it does a large adsorbed molecule, far too high. The methods' agreement is therefore also counted without it. A value “on a cluster” is a hybrid's on the slab, corrected to the named method on a cluster that is cut from it, and so isn't independent of that hybrid's."], "members": [{"member": "F", "note": "Its own record lists a doubt. Earlier steps left its group in a pit, and the value includes the relief of any strain there.", "r²SCAN+rVV10": 2.27, "CCSD(T) on a cluster": 2.34, "HSE06-D3(BJ)": 2.25, "rev-vdW-DF2": 1.91, "RPBE": 1.93, "ωB97M-V": 2.11}, {"member": "Cl", "note": "Its own record lists a doubt. Earlier steps left its group in a pit, and the value includes the relief of any strain there.", "r²SCAN+rVV10": 1.93, "CCSD(T) on a cluster": 1.89, "HSE06-D3(BJ)": 2.07, "rev-vdW-DF2": 1.6, "RPBE": 1.49, "ωB97M-V": 1.76}], "agreement": {"margin": 0.03, "all methods but CCSD(T) on a cluster and RPBE": {"on_each_member's_sign": {"agree": 2, "disagree": 0}, "on_each_pair's_order": {"agree": 1, "disagree": 0}}, "all methods": {"on_each_member's_sign": {"agree": 2, "disagree": 0}, "on_each_pair's_order": {"agree": 1, "disagree": 0}}, "HSE06-D3(BJ) against r²SCAN+rVV10": {"on_each_member's_sign": {"agree": 2, "disagree": 0}, "on_each_pair's_order": {"agree": 1, "disagree": 0}, "mean_difference": 0.06, "mean_absolute_difference_as_percent_of_the_mean_size": 3.8, "mean_absolute_difference_in_changes_between_members_as_percent_of_their_mean_size": 47.1}, "rev-vdW-DF2 against r²SCAN+rVV10": {"on_each_member's_sign": {"agree": 2, "disagree": 0}, "on_each_pair's_order": {"agree": 1, "disagree": 0}, "mean_difference": -0.345, "mean_absolute_difference_as_percent_of_the_mean_size": 16.4, "mean_absolute_difference_in_changes_between_members_as_percent_of_their_mean_size": 8.8}, "ωB97M-V against r²SCAN+rVV10": {"on_each_member's_sign": {"agree": 2, "disagree": 0}, "on_each_pair's_order": {"agree": 1, "disagree": 0}, "mean_difference": -0.165, "mean_absolute_difference_as_percent_of_the_mean_size": 7.9, "mean_absolute_difference_in_changes_between_members_as_percent_of_their_mean_size": 2.9}, "CCSD(T) on a cluster against r²SCAN+rVV10": {"on_each_member's_sign": {"agree": 2, "disagree": 0}, "on_each_pair's_order": {"agree": 1, "disagree": 0}, "mean_difference": 0.015, "mean_absolute_difference_as_percent_of_the_mean_size": 2.6, "mean_absolute_difference_in_changes_between_members_as_percent_of_their_mean_size": 32.4}, "RPBE against r²SCAN+rVV10": {"on_each_member's_sign": {"agree": 2, "disagree": 0}, "on_each_pair's_order": {"agree": 1, "disagree": 0}, "mean_difference": -0.39, "mean_absolute_difference_as_percent_of_the_mean_size": 18.6, "mean_absolute_difference_in_changes_between_members_as_percent_of_their_mean_size": 29.4}}}, {"quantity": "the reaction energy, in eV", "methods_and_checks": ["Plane-wave PAW DFT on slabs in the DFT code, with no zero-point terms. A learned potential proposed the structures, r²SCAN+rVV10 converged them, and any other method is a single point on those. Against seven measured activation energies of eliminations from silanes, halodisilanes and germanes in the gas, r²SCAN+rVV10 with zero-point terms was off by 0.18 eV on average (8%), and missed our mark on the changes between like reactions (0.28 eV off, or about 100% of their mean size). On those molecules ωB97M-V (7%) and CCSD(T) (5%) met our marks. Taking SiF₂, SiCl₂, GeCl₂ or GeBr₂ out of a whole dimer on a perfect (100) terrace needed about twice the energy that their measured desorption temperatures imply (2.1 eV or 93% more, for an assumed prefactor of 10¹⁴ per second), which missed our mark, so a real face probably loses them by another route. RPBE has no dispersion term, so can put a state that dispersion binds, as it does a large adsorbed molecule, far too high. The methods' agreement is therefore also counted without it. A value “on a cluster” is a hybrid's on the slab, corrected to the named method on a cluster that is cut from it, and so isn't independent of that hybrid's."], "members": [{"member": "F", "note": "Its own record lists a doubt. Earlier steps left its group in a pit, and the value includes the relief of any strain there.", "r²SCAN+rVV10": 2.27, "CCSD(T) on a cluster": 2.1, "HSE06-D3(BJ)": 2.25, "rev-vdW-DF2": 1.82, "RPBE": 1.22, "ωB97M-V": 1.92}, {"member": "Cl", "note": "Its own record lists a doubt. Earlier steps left its group in a pit, and the value includes the relief of any strain there.", "r²SCAN+rVV10": 1.93, "CCSD(T) on a cluster": 1.89, "HSE06-D3(BJ)": 2.07, "rev-vdW-DF2": 1.6, "RPBE": 0.73, "ωB97M-V": 1.76}], "agreement": {"margin": 0.03, "all methods but CCSD(T) on a cluster and RPBE": {"on_each_member's_sign": {"agree": 2, "disagree": 0}, "on_each_pair's_order": {"agree": 1, "disagree": 0}}, "all methods": {"on_each_member's_sign": {"agree": 2, "disagree": 0}, "on_each_pair's_order": {"agree": 1, "disagree": 0}}, "HSE06-D3(BJ) against r²SCAN+rVV10": {"on_each_member's_sign": {"agree": 2, "disagree": 0}, "on_each_pair's_order": {"agree": 1, "disagree": 0}, "mean_difference": 0.06, "mean_absolute_difference_as_percent_of_the_mean_size": 3.8, "mean_absolute_difference_in_changes_between_members_as_percent_of_their_mean_size": 47.1}, "rev-vdW-DF2 against r²SCAN+rVV10": {"on_each_member's_sign": {"agree": 2, "disagree": 0}, "on_each_pair's_order": {"agree": 1, "disagree": 0}, "mean_difference": -0.39, "mean_absolute_difference_as_percent_of_the_mean_size": 18.6, "mean_absolute_difference_in_changes_between_members_as_percent_of_their_mean_size": 35.3}, "ωB97M-V against r²SCAN+rVV10": {"on_each_member's_sign": {"agree": 2, "disagree": 0}, "on_each_pair's_order": {"agree": 1, "disagree": 0}, "mean_difference": -0.26, "mean_absolute_difference_as_percent_of_the_mean_size": 12.4, "mean_absolute_difference_in_changes_between_members_as_percent_of_their_mean_size": 52.9}, "CCSD(T) on a cluster against r²SCAN+rVV10": {"on_each_member's_sign": {"agree": 2, "disagree": 0}, "on_each_pair's_order": {"agree": 1, "disagree": 0}, "mean_difference": -0.105, "mean_absolute_difference_as_percent_of_the_mean_size": 5.0, "mean_absolute_difference_in_changes_between_members_as_percent_of_their_mean_size": 38.2}, "RPBE against r²SCAN+rVV10": {"on_each_member's_sign": {"agree": 2, "disagree": 0}, "on_each_pair's_order": {"agree": 1, "disagree": 0}, "mean_difference": -1.12, "mean_absolute_difference_as_percent_of_the_mean_size": 53.6, "mean_absolute_difference_in_changes_between_members_as_percent_of_their_mean_size": 44.1}}}]}